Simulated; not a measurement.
{"formula": "Ag2Zn2TeO6", "space_group": "C2/m", "property": "band gap", "method": {"name": "HSE06, without phonons or spin–orbit coupling, but for the values that name the coupling", "program": "dft", "known_error": "In our tests on 80 compounds of Cu or Ag, HSE06 missed the measured gap by 0.35 eV on average, and was usually too narrow."}, "notes": ["HSE06's band edges were sought on its k-mesh, at points where the ground state's bands lie at or near their edges, and where its own levels pointed to a narrower gap. So a place that symmetry doesn't fix is usually taken from those bands, and is only rough.", "The change that spin–orbit coupling makes to the gap is from HSE06 made self-consistent with it.", "Coordinates of k are in the reciprocal axes of the conventional cell."], "structure": {"cell": {"a": 5.334, "b": 9.18, "c": 6.292, "beta": 96.48}, "sites": [["Ag", "4g", 0, 0.1637, 0], ["Zn", "4h", 0, 0.3376, 0.5], ["Te", "2c", 0, 0, 0.5], ["O", "4i", 0.3253, 0, 0.661], ["O", "8j", 0.1267, 0.1571, 0.3302]], "relaxed_in": "r²SCAN", "starting_structure": "a calculated one from the Alexandria database"}, "values": {"band_gap_eV": 2.13, "gap_type": "indirect", "valence_top_at": "near k = (0.14, 0, −0.36)", "conduction_bottom_at": "Γ", "least_direct_gap_eV": 2.27, "least_direct_gap_at": "Γ", "band_gap_with_spin_orbit_eV": 2.12, "least_direct_gap_with_spin_orbit_eV": 2.26}, "ground_state": {"method": "r²SCAN", "program": "dft", "energy_above_hull_meV_per_atom": 30, "band_gap_eV": 1.11, "band_gap_with_spin_orbit_eV": 1.1, "magnetic_order": "none"}, "run_times": {"this_property": ["HSE06 single point with band energies, 2 runs (11 atoms): 11 s (24 k-points, bands at 1 k-point) and 28 s (100 k-points, bands at 2 k-points) on 16 vCPUs (AMD EPYC).", "HSE06+SOC single point with band energies (11 atoms, 24 k-points, bands at 1 k-point): 57 s on 16 vCPUs (AMD EPYC).", "Together these used 26 vCPU-minutes."]}}